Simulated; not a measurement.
{"formula": "SrFe2Al3", "space_group": "Cmcm", "property": "magnetocrystalline anisotropy and orbital moments", "method": {"name": "r²SCAN with spin–orbit coupling, in the projected form, by second variation, summed by tetrahedra, without the spins' canting", "program": "dft", "known_error": "On 20 ferromagnetic metals in our tests, given their measured structures and orders, it had the measured easy direction for 16 and the anisotropy constant within a factor of two for 10, but another order can reverse its sign. r²SCAN has no unique form for spins that can tilt. On 60 random magnets with small cells, in the DFT code but with smearing, older PAW data and coarser k-meshes, the spin–orbit part in its multicollinear form, which we trust less, differed from the projected form's by a median of 21%, and had the other sign for 6."}, "notes": ["The anisotropy is for 0 K, and includes the dipolar energy. We haven't tested the orbital moments against measurements.", "The remaining notes are on the crystal's structure and ground state.", "r²SCAN puts the magnetic metals Cr, Fe and Co too low in energy beside many of their compounds, so one that has been made can seem unstable, most of all where that element is among its competing phases.", "r²SCAN can give a metal moments that are too large, or that the real one lacks, and can choose the wrong order."], "values": {"anisotropy_constant_MJ_per_m3": 0.072, "anisotropy_energy_meV_per_magnetic_atom": 0.025, "easy_axis": "a", "hard_axis": "c", "direction_is_clear_of_the_k_point_error": false, "orbital_moments_μB": {"spins along a": {"Fe": 0.057}, "spins along b": {"Fe": 0.064}}}, "structure": {"cell": {"a": 10.476, "b": 8.371, "c": 5.1}, "sites": [["Sr", "4c", 0, 0.1613, 0.25], ["Fe", "8e", 0.2946, 0, 0], ["Al", "4c", 0, 0.5556, 0.25], ["Al", "8g", 0.2046, 0.7658, 0.25]], "relaxed_in": "r²SCAN", "starting_structure": "a guess, made by putting other elements into a known structure and scaling its cell"}, "ground_state": {"method": "r²SCAN", "program": "dft", "energy_above_hull_meV_per_atom": 53, "magnetic_order": "antiferromagnetic"}, "notes_on_the_results": {"notes": ["In the calculated order, spins are parallel out to 2.55 Å, and opposed in all of the Fe–Fe pairs at 4.29 Å and in all at 4.99 Å. The real crystal's pattern can be another.", "Spin–orbit coupling is added to the collinear state by second variation. In r²SCAN the spin moments within atomic spheres are Fe ±2.54 μB.", "The easiest direction comes out as a. Spins along b cost 0.0251 meV per magnetic atom more, and along c, the hardest, 0.1701. The barrier between the first two is K = 0.072 MJ/m³, to within about 0.063 from the k-points and how they are summed. K is too near its error, so which direction is easier isn't settled.", "In meV per magnetic atom, the energy along b less that along a is made of +0.0163 from spin–orbit coupling in second variation with smearing, +0.0010 from removing the smearing and +0.0078 from the dipolar fields between the atoms (without a sample's shape). Half the change in each element's spin–orbit energy is Sr +0.0108, Fe +0.0033, Al +0.0021. That splits what two elements cause together equally between them, and would add up to the first part if second order were exact.", "Orbital moments are means over a site's atoms, projected on orthogonalised (Löwdin) atomic orbitals, in second variation, and positive where parallel to the atom's spin.", "The dipolar part is summed over the spin density of the run without spin–orbit coupling. It leaves out each atom's field on itself, taking an atom to be all the points that lie nearest to it. With touching spheres as the atoms, it would be +0.0090 meV per magnetic atom, in place of +0.0078.", "In its projected form, r²SCAN sees the spin density only along the direction that is being tested, so a tilt of the spins away from that direction has no exchange field. Symmetry lets the spins cant when they lie along some of these directions. The projected form leaves out the energy of that canting, which can exceed the whole anisotropy, and reverse its sign.", "The finest k-mesh has 1,728 points. The directions' energies are summed on it by tetrahedra, which have no smearing but converge more slowly with the k-mesh. The density, the spin and orbital moments and the elements' shares have a Gaussian smearing of 0.1 eV. The PAW data and the cutoff, of 561 eV, are the defaults of the DFT code."]}, "run_times": {"this_property": ["r²SCAN single point (12 atoms, 216 k-points, spin-polarised): 79 s on 4 vCPUs (Intel Xeon).", "NumPy and SciPy, dipolar sum over the spin density: 7 s on 4 vCPUs (Intel Xeon).", "r²SCAN single point with force-theorem magnetic anisotropy, continued from the converged state (12 atoms, 216 k-points, 1,728-point k-mesh for the non-self-consistent bands, spin-polarised): 8.0 min on 4 vCPUs (Intel Xeon).", "Together these used 38 vCPU-minutes."]}}